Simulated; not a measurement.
{"formula": "Na3Sc2NpSe6", "space_group": "C2/m", "property": "magnetic ground state among collinear orders", "method": {"name": "r²SCAN", "program": "dft", "known_error": "On compounds of Ce, Yb and the actinides in our tests, it told rightly whether a magnet has a net moment or is an antiferromagnet in 29 of 41, and gave moments to 30 of 43 that have no magnetic order."}, "notes": ["The moments are spins alone, and a site's is that within a sphere whose radius is about 0.4 of its atom's shortest bond.", "The values with spin–orbit coupling rest on a further run, with no atom moved and the spins started along c. All the others leave it out. A small change in an actinide's spin doesn't show that the coupling matters little.", "A partly filled 5f shell has several states in r²SCAN, and a calculation can end in one that is up to 0.1 eV per atom above the lowest, with another gap and another ranking of the magnetic orders.", "The moments on neptunium are the spins alone, without the orbital moment, which opposes the spin and is usually as large or larger. The real moments on neptunium, and their order, may be quite different, or they may vanish.", "r²SCAN puts the filled 5f levels of neptunium too high and the empty ones too low, so the real gap may be much wider than r²SCAN's.", "With spin–orbit coupling a gap in r²SCAN is usually too narrow, so it needn't be nearer the real one than the gap without."], "caution": "Some of these results are doubtful; see the notes after them.", "structure": {"cell": {"a": 6.994, "b": 12.141, "c": 7.291, "beta": 108.82}, "sites": [["Na", "2a", 0, 0, 0], ["Na", "4g", 0, 0.3367, 0], ["Sc", "4h", 0, 0.1678, 0.5], ["Np", "2d", 0, 0.5, 0.5], ["Se", "4i", 0.2234, 0, 0.7251], ["Se", "8j", 0.2507, 0.3239, 0.7244]], "relaxed_in": "r²SCAN", "starting_structure": "a calculated one from the Alexandria database"}, "values": {"magnetic_order": "antiferromagnetic", "kind_of_order_is_decided_in_this_method": false, "net_moment_μB_per_formula_unit": 0.0, "site_moments_μB": {"Np": [3.69, -3.69]}, "with_spin_orbit": {"sizes_of_spin_moments_μB": {"Np": 3.54}}, "without_it_on_the_same_k_points": {"sizes_of_spin_moments_μB": {"Np": 3.69}}, "list_of_orders": [{"order": "spins opposed in all of the Np–Np pairs at 6.99 Å, half at 7.01 Å and none at 7.28 Å", "energy_meV_per_magnetic_atom": -183}, {"order": "the ground state's order (spins opposed in all of the Np–Np pairs at 6.99 Å, half at 7.01 Å and all at 7.28 Å)", "energy_meV_per_magnetic_atom": -182}, {"order": "spins opposed in none of the Np–Np pairs at 6.99 Å, all at 7.01 Å and all at 7.28 Å", "energy_meV_per_magnetic_atom": -181}, {"order": "spins opposed in none of the Np–Np pairs at 6.99 Å, none at 7.01 Å and all at 7.28 Å", "energy_meV_per_magnetic_atom": -179}, {"order": "parallel spins", "energy_meV_per_magnetic_atom": 0}]}, "ground_state": {"method": "r²SCAN", "program": "dft", "energy_above_hull_meV_per_atom": 13}, "notes_on_the_results": {"notes": ["By their coarse meshes of k-points, the list's energies can be several meV off.", "The magnetic order is undecided, since the states that were compared may fill their orbitals differently. The values are for the one that ends lowest. Spins are opposed in 2/3 of the Np–Np pairs at 7.00 Å and in all at 7.29 Å. The spins form alternating (1 1 −1) layers, 5.2 Å apart. With its spins parallel, the net moment is 4.00 μB per formula unit, which counts the spin outside the spheres too.", "This is the lowest state found from six collinear starts. The list's distances and energies, per Np, are from rougher runs with fewer k-points, on the structure relaxed from parallel spins. With the two compared states relaxed and with the full k-points, this state lies 182 meV per Np below parallel spins. The order that is lowest in the list has no final run to set against this one, so the pattern of the opposed spins is in doubt. The list leaves out further states, from −178 up.", "Started afresh as the opposed orders were, parallel spins lie at −182 meV per Np too, with another filling of the orbitals. So the differences from parallel spins in the list aren't couplings of the spins, and the order is in doubt.", "The ground state's band edges weren't searched for again with spin–orbit coupling, so its gap with that may be too wide."]}}